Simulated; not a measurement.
{"formula": "ScFe6Sn6", "space_group": "P6/mmm", "property": "Mössbauer parameters", "of": {"nucleus": "119Sn"}, "method": {"name": "r²SCAN", "program": "dft", "known_error": "In our tests its isomer shifts missed 27 measured ones by 0.12 mm/s on average, and its splittings were typically a quarter off, and too large for tin(II)."}, "notes": ["The parameters are for atoms at rest. Velocities are for the γ ray of 23.87 keV. The splitting has the sign of eQVzz, for the excited level's tabulated quadrupole moment Q of −132 mb (Stone, IAEA, INDC(NDS)-0833, 2021). A site's number counts its element's sites in the structure's order.", "The hyperfine field rests on the calculated magnetic order, leaves out its orbital and dipolar parts, and isn't given as a value. At Sb in Pd₂MnSb it was 15% too large (Phys. Rev. C 13, OSTI 7362589).", "The isomer shift is against CaSnO₃ or SnO₂, from the density at the nucleus by a straight line that is fitted to the measured shifts of 27 sites. How well it ranks similar crystals hasn't been tested.", "Spin–orbit coupling is left out, which can move the gradients at and beside Sn. In our tests it moved some heavy elements' by next to nothing, and Bi's in Bi₂Se₃ by over half.", "The gradients are those of the magnetic state, whose order, uneven filling of the orbitals or slight distortion can give a site a gradient or an asymmetry that the structure's symmetry forbids.", "The remaining notes are on the crystal's structure and ground state.", "r²SCAN puts the magnetic metals Cr, Fe and Co too low in energy beside many of their compounds, so one that has been made can seem unstable, most of all where that element is among its competing phases. r²SCAN puts grey tin, the reference for Sn, about 0.1 eV per atom too far below white tin, the metal (against the real difference in Mehl et al., arXiv:2010.07168). So a metal's formation energy can be about 0.1 eV too high for each Sn atom, as our fit to measured intermetallics also finds, with a wide scatter. That changes its energy above the hull only where elemental Sn is a competing phase.", "r²SCAN can give a metal moments that are too large, or that the real one lacks, and can choose the wrong order."], "structure": {"cell": {"a": 5.367, "c": 8.911}, "sites": [["Sc", "1a", 0, 0, 0], ["Fe", "6i", 0.5, 0, 0.2467], ["Sn", "2c", "1/3", "2/3", 0], ["Sn", "2d", "1/3", "2/3", 0.5], ["Sn", "2e", 0, 0, 0.331]], "relaxed_in": "r²SCAN", "starting_structure": "a calculated one from the Materials Project"}, "values": {"sites": {"Sn1": {"isomer_shift_mm_per_s": 1.6, "quadrupole_splitting_mm_per_s": 1.26, "Vzz_1e21_V_per_m2": -15.2, "asymmetry": 0, "Vzz_axis": "along c", "contact_hyperfine_field_T": null}, "Sn2": {"isomer_shift_mm_per_s": 1.86, "quadrupole_splitting_mm_per_s": 1.73, "Vzz_1e21_V_per_m2": -20.9, "asymmetry": 0, "Vzz_axis": "along c", "contact_hyperfine_field_T": null}, "Sn3": {"isomer_shift_mm_per_s": 1.81, "quadrupole_splitting_mm_per_s": 0.16, "Vzz_1e21_V_per_m2": -1.96, "asymmetry": 0, "Vzz_axis": "along c (along its bonds to Sc and Sn)", "contact_hyperfine_field_T": null}}, "mean_isomer_shift_mm_per_s": 1.76}, "ground_state": {"method": "r²SCAN", "program": "dft", "energy_above_hull_meV_per_atom": 51, "magnetic_order": "antiferromagnetic"}, "notes_on_the_results": {"notes": ["At Sn1 the calculation gives a contact hyperfine field of zero.", "At Sn2 the calculation gives a contact hyperfine field of zero.", "At Sn3 the calculation gives a contact hyperfine field of size 50.9 T.", "By Löwdin's projections, Sn1's valence shell holds 1.41 s and 3.20 p electrons, of which the p orbital along the axis of Vzz holds 1.20 electrons, and the two across it 1.00 each on average; Sn2's valence shell holds 1.48 s and 2.86 p electrons, of which the p orbital along the axis of Vzz holds 1.17 electrons, and the two across it 0.84 each on average; Sn3's valence shell holds 1.49 s and 3.07 p electrons, of which the p orbital along the axis of Vzz holds 1.01 electrons, and the two across it 1.03 each on average. These counts move charge from anions to cations, so they compare only between sites with like neighbours, and to about 0.03 electron. In our tests such counts followed large changes of a gradient, but not always those of about 10%. In a few test crystals an s electron was worth about +3.6 mm/s of shift, and a p electron −0.4."]}, "run_times": {"this_property": ["r²SCAN single point with electric field gradients, 2 runs (13 atoms, spin-polarised): 40 s (486 k-points) and 56 s (1,008 k-points) on 16 vCPUs (AMD EPYC).", "r²SCAN single point (13 atoms, 486 k-points, spin-polarised): 47 s on 16 vCPUs (AMD EPYC).", "Together these used 38 vCPU-minutes."]}}